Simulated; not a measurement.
{"formula": "Cs2MnPo2", "space_group": "Ibam", "property": "relaxed structure and formation energy", "method": {"name": "r²SCAN+rVV10", "program": "our DFT code", "known_error": "On compounds with a large volume per atom in our tests, it missed measured formation enthalpies by 0.06 eV per atom and volumes by 1.7% on average."}, "notes": ["DFT took every step of the relaxation. No distortion of lower symmetry was looked for, except any that an order of spins or orbitals brings, so the crystal may be unstable against one.", "The values with spin–orbit coupling rest on a further run, with no atom moved and the spins started along c. All the others leave it out. In our tests on six compounds, our DFT code and VASP differed by 0.01 eV per atom on average in the coupling's effect on the formation energy.", "The hull is built from a list of measured and predicted phases of these elements, in the same method. Most of those were relaxed by a learned potential and then loosely by DFT, which in a few left the potential's cell as it was.", "In our tests the cohesive energies of 22 transition metals missed by 0.4 eV per atom on average, and a compound carries its elements' errors in proportion.", "Without spin–orbit coupling, which lowers free atoms of Tl, Pb, Bi and Po, the cohesive energy is too high.", "The density takes Po's mass number as 209.", "Our list of phases has no other structure of this formula, so none was compared.", "Nearly all the compounds of Po from which the hull is built are copies of like elements' compounds, so a missing competing phase is likelier than usual.", "Polonium has no stable isotope, so this crystal is radioactive.", "Without spin–orbit coupling, the gap in r²SCAN+rVV10 of a compound of Pb, Bi or Po can be far wider than the real one, as it is in PbTe and Bi₂Te₃.", "With spin–orbit coupling a gap in r²SCAN+rVV10 is usually too narrow, so it needn't be nearer the real one than the gap without.", "r²SCAN+rVV10 can choose the wrong magnetic order, or give one to a crystal that really has none."], "values": {"formation_energy_eV_per_atom": -0.924, "energy_above_hull_meV_per_atom": 0, "cohesive_energy_eV_per_atom": 2.91, "band_gap_eV": 1.98, "gap_is_direct": false, "least_direct_gap_eV": 2.13, "density_g_per_cm3": 5.38, "volume_Å3_per_atom": 45.6, "magnetic_order": "antiferromagnetic", "kind_of_order_is_decided_in_this_method": true, "net_moment_μB_per_formula_unit": 0.0, "formation_energy_with_spin_orbit_eV_per_atom": -0.845, "band_gap_with_spin_orbit_eV": 1.52, "dimensions_of_bonding": 3, "is_polar": false, "nearest_neighbours_Å": {"Mn–Po": 2.84, "Cs–Po": 3.87}, "neighbours": {"Cs": "6 Po at 3.87 to 4.19 Å, 2 Mn at 3.92 Å and 2 Cs at 4.57 Å", "Mn": "4 Po at 2.84 Å, 2 Mn at 3.64 Å and 4 Cs at 3.92 Å", "Po": "2 Mn at 2.84 Å (80° apart) and 6 Cs at 3.87 to 4.19 Å"}, "lowest_mixture_of_other_formulas": [{"formula": "Cs6MnPo4", "space_group": "P6_3mc", "share_of_atoms": 0.55, "formation_energy_eV_per_atom": -1.038, "structure_is_by_analogy": true}, {"formula": "Cs2Mn3Po4", "space_group": "Ibam", "share_of_atoms": 0.45, "formation_energy_eV_per_atom": -0.717, "structure_is_by_analogy": true}], "energy_above_that_mixture_meV_per_atom": -31}, "structure": {"cell": {"a": 8.06, "b": 15.543, "c": 7.279}, "sites": [["Cs", "8j", 0.1717, 0.3557, 0], ["Mn", "4a", 0, 0, 0.25], ["Po", "8j", 0.1848, 0.1025, 0]], "relaxed_in": "r²SCAN+rVV10", "before_relaxation": {"source": "a guess, made by putting other elements into another crystal's structure, with its cell estimated from like compounds, by learned potentials and a fit to DFT's volumes", "space_group": "Ibam", "cell": {"a": 8.17, "b": 15.738, "c": 7.395}, "sites": [["Cs", "8j", 0.1719, 0.3547, 0], ["Mn", "4a", 0, 0, 0.25], ["Po", "8j", 0.1801, 0.0995, 0]]}}, "notes_on_the_results": {"notes": ["The formation energy is relative to bcc Cs, antiferromagnetic δ-Mn (lower in r²SCAN+rVV10 than its usual form) and simple cubic Po.", "The relaxed crystal is itself among the listed phases, one built by analogy with a form of Cs₂MnTe₂.", "The band gap is indirect, from the zone-boundary point k = (0, 0.5, 0.5) to Γ. The least direct gap lies at Γ. Here k is in the reciprocal axes of the conventional cell."]}, "run_times": {"relaxation_and_ground_state": ["Our DFT code, r²SCAN+rVV10 single point, 9 runs (spin-polarised): from 44 s (10 atoms, 24 k-points, light settings) to 76 s (10 atoms, 3×3×3 k-mesh) on 4 vCPUs (Intel Xeon), summing to 8.9 min.", "Our DFT code, r²SCAN+rVV10 single point, 4 runs (20 atoms, spin-polarised, light settings): from 16 s to 40 s (both of those: 18 k-points) on 16 vCPUs, summing to 98 s.", "Our DFT code, r²SCAN+rVV10 relaxation, 4 runs (10 atoms, spin-polarised): from 57 s (96 k-points, 2 steps) to 3.2 min (3×3×3 k-mesh, 16 steps) on 16 vCPUs, summing to 8.8 min.", "Our DFT code, r²SCAN+rVV10 single point with band energies, 2 runs (10 atoms, 96 k-points, spin-polarised): 68 s (bands at 21 k-points) and 86 s (bands at 59 k-points) on 16 vCPUs (Intel Xeon).", "Our DFT code, r²SCAN+rVV10 single point with band energies (10 atoms, 16 k-points, bands at 10 k-points, spin-polarised): 2.2 min on 4 vCPUs (Intel Xeon).", "Our DFT code, r²SCAN+rVV10+SOC single point with band energies, 2 runs (10 atoms, 16 k-points): 56 s (bands at 10 k-points) and 11 min (with a search for the band edges over many further k-points) on 16 vCPUs.", "Together these used 7.3 vCPU-hours."]}}